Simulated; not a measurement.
{"formula": "NbNi3P2", "space_group": "Pm", "property": "electric field gradients and quadrupole couplings", "method": {"name": "r²SCAN", "program": "our DFT code", "known_error": "In our tests on 74 crystals, 83 quadrupole couplings of various elements lay typically 10% from the measured ones, and within 25% four times in five, though small ones can be far off."}, "notes": ["The gradients are for atoms at rest. Vzz is the tensor's principal value of largest size. A coupling is the size of eQVzz/h, for the isotope's tabulated quadrupole moment Q (Stone, IAEA, INDC(NDS)-0833, 2021). A site's number counts its element's sites in the structure's order."], "caution": "Some of these results are doubtful; see the notes after them.", "structure": {"cell": {"a": 5.87, "b": 3.544, "c": 10.431, "beta": 90.88}, "sites": [["Nb", "1a", 0, 0, 0], ["Nb", "1a", 0.0154, 0, 0.5879], ["Nb", "1a", 0.5064, 0, 0.095], ["Ni", "1a", 0.4091, 0, 0.7641], ["Ni", "1a", 0.524, 0, 0.4866], ["Ni", "1a", 0.9144, 0, 0.3128], ["Ni", "1b", 0.06, 0.5, 0.7959], ["Ni", "1b", 0.1732, 0.5, 0.1822], ["Ni", "1b", 0.199, 0.5, 0.4258], ["Ni", "1b", 0.5655, 0.5, 0.2984], ["Ni", "1b", 0.6773, 0.5, 0.6585], ["Ni", "1b", 0.6582, 0.5, 0.9056], ["P", "1a", 0.3042, 0, 0.3037], ["P", "1a", 0.7934, 0, 0.7889], ["P", "1b", 0.3015, 0.5, 0.9594], ["P", "1b", 0.315, 0.5, 0.6316], ["P", "1b", 0.8067, 0.5, 0.4558], ["P", "1b", 0.8074, 0.5, 0.1377]], "relaxed_in": "r²SCAN", "starting_structure": "a calculated one from the Materials Project"}, "values": {"sites": {"Nb1": {"Vzz_1e21_V_per_m2": -6.1, "asymmetry": 0.44, "Vzz_axis": "at 40° to its shortest bond (to P)", "isotope": "93Nb", "quadrupole_coupling_size_MHz": 47.2, "highest_NQR_line_MHz": 7.74}, "Nb2": {"Vzz_1e21_V_per_m2": -3.3, "asymmetry": 0.59, "Vzz_axis": "towards a neighbouring P", "isotope": "93Nb", "quadrupole_coupling_size_MHz": 25.5, "highest_NQR_line_MHz": 4.13}, "Nb3": {"Vzz_1e21_V_per_m2": -5.88, "asymmetry": 0.4, "Vzz_axis": "at 35° to its shortest bond (to P)", "isotope": "93Nb", "quadrupole_coupling_size_MHz": 45.5, "highest_NQR_line_MHz": 7.49}, "Ni1": {"Vzz_1e21_V_per_m2": -1.91, "asymmetry": 0.34, "isotope": "61Ni", "quadrupole_coupling_size_MHz": 7.49, "highest_NQR_line_MHz": 3.82}, "Ni2": {"Vzz_1e21_V_per_m2": -1.2, "asymmetry": 0.96, "isotope": "61Ni", "quadrupole_coupling_size_MHz": 4.71, "highest_NQR_line_MHz": 2.69}, "Ni3": {"Vzz_1e21_V_per_m2": -1.24, "asymmetry": 0.84, "isotope": "61Ni", "quadrupole_coupling_size_MHz": 4.86, "highest_NQR_line_MHz": 2.7}, "Ni4": {"Vzz_1e21_V_per_m2": -1.45, "asymmetry": 0.6, "isotope": "61Ni", "quadrupole_coupling_size_MHz": 5.7, "highest_NQR_line_MHz": 3.01}, "Ni5": {"Vzz_1e21_V_per_m2": 0.32, "asymmetry": 0.08, "isotope": "61Ni", "quadrupole_coupling_size_MHz": 1.27, "highest_NQR_line_MHz": 0.635}, "Ni6": {"Vzz_1e21_V_per_m2": 1.55, "asymmetry": 0.97, "isotope": "61Ni", "quadrupole_coupling_size_MHz": 6.06, "highest_NQR_line_MHz": 3.47}, "Ni7": {"Vzz_1e21_V_per_m2": 1.89, "asymmetry": 0.93, "isotope": "61Ni", "quadrupole_coupling_size_MHz": 7.39, "highest_NQR_line_MHz": 4.19}, "Ni8": {"Vzz_1e21_V_per_m2": 1.66, "asymmetry": 0.77, "isotope": "61Ni", "quadrupole_coupling_size_MHz": 6.49, "highest_NQR_line_MHz": 3.56}, "Ni9": {"Vzz_1e21_V_per_m2": -0.94, "asymmetry": 0.28, "isotope": "61Ni", "quadrupole_coupling_size_MHz": 3.68, "highest_NQR_line_MHz": 1.87}, "P1": {"Vzz_1e21_V_per_m2": -2.81, "asymmetry": 0.82}, "P2": {"Vzz_1e21_V_per_m2": -3.68, "asymmetry": 0.4}, "P3": {"Vzz_1e21_V_per_m2": 5.01, "asymmetry": 0.43}, "P4": {"Vzz_1e21_V_per_m2": 3.11, "asymmetry": 0.67}, "P5": {"Vzz_1e21_V_per_m2": 3.24, "asymmetry": 0.81}, "P6": {"Vzz_1e21_V_per_m2": 4.97, "asymmetry": 0.38}}}, "ground_state": {"method": "r²SCAN", "program": "our DFT code", "energy_above_hull_meV_per_atom": 39, "magnetic_order": "none"}, "notes_on_the_results": {"notes": ["By Löwdin's projections, Nb1's d orbitals hold 4.53 electrons, and dxy + dx²−y² − (dxz + dyz)/2 − dz² is −0.17, with z along the axis of Vzz; Nb2's d orbitals hold 4.59 electrons, and dxy + dx²−y² − (dxz + dyz)/2 − dz² is −0.13, with z along the axis of Vzz; Nb3's d orbitals hold 4.54 electrons, and dxy + dx²−y² − (dxz + dyz)/2 − dz² is −0.17, with z along the axis of Vzz. These counts move charge from anions to cations, so they compare only between sites with like neighbours, and to about 0.03 electron. A positive imbalance makes Vzz more positive, but uneven p orbitals, which aren't counted, often outweigh it.", "The gradient at Ni1, Ni2, Ni3, Ni4, Ni5, Ni6, Ni7, Ni8 and Ni9 is less sure than the known error says. In our repeats of gradients over 0.3 × 10²¹ V/m² that passed our other checks, our DFT code's and VASP's sizes differed by over a quarter at 17 of 48 sites of Ni and 12 of 44 of Ir, against 4% of all others.", "At Ni1, Ni2, Ni3, Ni4, Ni5, Ni6, Ni7, Ni8, Ni9, P1, P2, P3, P4, P5 and P6, a coarser mesh of k-points may change the gradient by up to a quarter, or by 0.04 × 10²¹ V/m² where it is small.", "Where the asymmetry is near 1, Vzz's sign and axis say little."]}, "run_times": {"this_property": ["Our DFT code, r²SCAN single point with electric field gradients, 2 runs (18 atoms): 50 s (400 k-points) and 1.7 min (832 k-points) on 16 vCPUs (AMD EPYC).", "Our DFT code, r²SCAN single point (18 atoms, 400 k-points): 2.1 min on 16 vCPUs (Intel Xeon).", "Together these used 74 vCPU-minutes."]}}